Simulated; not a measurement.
{"formula": "Fe2As3Te", "space_group": "Pm", "property": "plasma frequency and Fermi velocity", "method": {"name": "r²SCAN", "program": "The DFT code and BoltzTraP2 26.3.1", "known_error": "In our tests on 28 metals, its plasma frequencies missed the measured ones by 13% in the median and were mostly too high, most of all in the magnets Fe and FeSn, at 1.7 and 2.6 times the measured."}, "notes": ["BoltzTraP2 interpolated the bands from 548 irreducible k-points. The sums over the Fermi surface are at 300 K, without spin–orbit coupling. The plasma frequency is Drude's, unscreened. All electrons are taken to have one mean free path λ, which isn't calculated. Correlations that make electrons heavier are left out.", "These are the figures of the magnetic order that is given, and can change much with that order.", "The remaining notes are on the crystal's structure and ground state.", "r²SCAN can give a metal moments that are too large, or that the real one lacks, and can choose the wrong order."], "values": {"plasma_frequency_eV": 2.38, "rms_fermi_velocity_1e5_m_per_s": 3.99, "resistivity_times_mean_free_path_1e-16_ohm_m2": 37.3, "lowest_plasma_frequency_eV": 1.24, "highest_plasma_frequency_eV": 3.69, "resistivity_times_mean_free_path_along_best_axis_1e-16_ohm_m2": 16.0, "resistivity_times_mean_free_path_along_worst_axis_1e-16_ohm_m2": 120, "spin_polarisation_of_current_percent": 12}, "structure": {"cell": {"a": 5.226, "b": 3.201, "c": 6.077, "beta": 90.53}, "sites": [["Fe", "1a", 0, 0, 0], ["Fe", "1b", 0.4832, 0.5, 0.5137], ["As", "1a", 0.1732, 0, 0.3742], ["As", "1a", 0.8028, 0, 0.6398], ["As", "1b", 0.2836, 0.5, 0.8532], ["Te", "1b", 0.67, 0.5, 0.14]], "relaxed_in": "r²SCAN", "starting_structure": "a calculated one from the Open Quantum Materials Database"}, "ground_state": {"method": "r²SCAN", "program": "dft", "energy_above_hull_meV_per_atom": 51, "magnetic_order": "ferrimagnetic"}, "notes_on_the_results": {"notes": ["The plasma frequency is 3.69 eV along b, 1.35 at 13° from c and 1.24 at 13° from the normal to the bc plane, with a root mean square of 2.38.", "The resistivity times λ is 16.0 × 10⁻¹⁶ Ω m² along b, 103 at 9° from the normal to the bc plane and 120 at 9° from c, with a harmonic mean of 37.3.", "The mean plasma frequency is 1.78 eV for the spin of the positive moments and 1.58 eV for the spin of the negative moments, which add in squares. In these sums the two spins have 0.13 and 0.10 states per eV and atom, with root-mean-square velocities of 3.95 and 4.03 × 10⁵ m/s. With one relaxation time, the current's spin polarisation is 12%, in favour of the spin of the positive moments.", "The remaining notes are on the crystal's structure and ground state.", "Its opposed Fe moments are equal, as in an antiferromagnet, and it counts as ferrimagnetic only because no symmetry relates their sites."]}, "run_times": {"this_property": ["r²SCAN single point with band energies, 3 runs (6 atoms, 840 k-points, spin-polarised): from 22 s (bands at 204 k-points) to 38 s (bands at 320 k-points) on 16 vCPUs (AMD EPYC), summing to 85 s.", "BoltzTraP2, band interpolation and Boltzmann transport, 2 runs (6 atoms): 4 s (7 bands, 204 irreducible k-points) and 7 s (8 bands, 548 irreducible k-points) on 4 vCPUs (AMD EPYC).", "Together these used 23 vCPU-minutes."]}}